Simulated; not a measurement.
{"formula": "La2NiIrO6", "space_group": "P2_1/c", "property": "magnetic ordering temperature, exchange couplings and magnons", "method": {"name": "r²SCAN+U (U = 2.4 eV on Ni) fit to collinear orders' energies, with a classical Monte Carlo", "program": "The DFT code and UppASD 6.0.2", "known_error": "On oxides and fluorides with a U it was mostly too low, and came within a quarter of the measured ordering temperature for 7 of 9 in our first test but only 1 of 11 in a second, where it gave 0.1 to 2 times the measured one, and it was far too high for a ferromagnetic iodide."}, "notes": ["The couplings are from the energies of collinear orders, with the relaxed crystal held. 26 runs were made, in cells of up to 40 atoms. The k-meshes have 36 to 72 points.", "In a ferrimagnet the Curie–Weiss temperature describes only the susceptibility far above the transition, and says little about the transition itself.", "The Curie–Weiss temperature is much rougher than an ordering temperature, and can have the wrong sign where couplings compete.", "A coupling's neighbours are the number of such pairs that an atom of its first site has, on average.", "With a U the couplings and magnons may still be too strong. Classical spins order too low, which can hide that in the temperature.", "The values leave out spin–orbit coupling.", "The remaining notes are on the crystal's structure and ground state.", "The ground state's two gaps alone don't show whether spin–orbit coupling has inverted the bands.", "The magnetic orders were compared without spin–orbit coupling, which is strong on Ir, and can change which is lowest.", "r²SCAN+U can choose the wrong magnetic order, or give one to a crystal that really has none."], "caution": "The crystal's structure or ground state is in some doubt; see the notes after the results.", "structure": {"cell": {"a": 5.576, "b": 5.687, "c": 9.589, "beta": 125.1}, "sites": [["La", "4e", 0.2354, 0.0517, 0.7487], ["Ni", "2a", 0, 0, 0], ["Ir", "2d", 0.5, 0, 0.5], ["O", "4e", 0.1549, 0.2056, 0.4521], ["O", "4e", 0.2572, 0.7121, 0.4553], ["O", "4e", 0.341, 0.0175, 0.2531]], "relaxed_in": "r²SCAN+U (U = 2.4 eV on Ni)", "starting_structure": "a calculated one from the Materials Project"}, "values": {"curie_temperature_K": 31, "mean_field_temperature_K": 59, "curie_weiss_temperature_K": -44, "model_keeps_the_order": true, "magnon_bandwidth_meV": 45, "spin_wave_stiffness_meV_Å2": 128, "exchange_stiffness_pJ_per_m": 0.41, "mean_spins_with_what_they_induce_μB": {"Ni": 2.0, "Ir": 1.0}, "chief_couplings": [{"pair": "Ni–Ir", "distance_Å": 3.92, "neighbours": 2, "spins": "opposed", "J_meV": -3.19}, {"pair": "Ni–Ir", "distance_Å": 3.98, "neighbours": 2, "spins": "opposed", "J_meV": -5.14}, {"pair": "Ni–Ir", "distance_Å": 3.98, "neighbours": 2, "spins": "opposed", "J_meV": 1.48}, {"pair": "Ir–Ir", "distance_Å": 5.58, "neighbours": 4, "spins": "parallel", "J_meV": 0.43}, {"pair": "Ir–Ir", "distance_Å": 5.58, "neighbours": 2, "spins": "parallel", "J_meV": 0.25}, {"pair": "Ir–Ir", "distance_Å": 5.61, "neighbours": 4, "spins": "parallel", "J_meV": 0.66}, {"pair": "Ir–Ir", "distance_Å": 7.85, "neighbours": 2, "spins": "parallel", "J_meV": -0.39}, {"pair": "Ni–Ni", "distance_Å": 5.69, "neighbours": 2, "spins": "parallel", "J_meV": 0.37}, {"pair": "Ni–Ni", "distance_Å": 7.97, "neighbours": 2, "spins": "parallel", "J_meV": -1.11}]}, "ground_state": {"method": "r²SCAN+U", "program": "dft", "energy_above_hull_meV_per_atom": 0, "magnetic_order": "ferrimagnetic"}, "notes_on_the_results": {"notes": ["They are fitted to E = −Σ J e·e over pairs of unit vectors, so a positive J favours parallel spins. There are 16 couplings, out to 8.0 Å, which take in those of longer bonds. Of the couplings, 7 are too small to tell from none, and taken as none. The fit has no separate term for 2 bonds within that reach. The fit misses the energies by 0.14 meV per spin, where those energies span 15 meV per spin.", "All of one atom's couplings add up to: Ni +12.2, Ir +17.8 meV. In such a sum each counts as positive where it favours this order. In the model, parallel spins lie 14 meV per spin above this order, with the structure held.", "In the model this order is stable against every small turn, so no spiral, canting or other order lies lower.", "The magnons are from linear spin-wave theory without anisotropy. Their stiffness is the geometric mean of three principal values that run from 93 to 210 meV Å².", "With the same couplings, quantum spins that all had one S would have mean-field and Curie–Weiss temperatures (S + 1)/S times as large as these classical ones. But the model's moments differ in size, and if the real spins do too, no such factor holds.", "The remaining notes are on the crystal's structure and ground state.", "The crystal has moments on Ir, which has no U, and in our tests on such compounds so narrow a gap in r²SCAN+U was typically a seventh of HSE06's."]}, "run_times": {"this_property": ["r²SCAN+U single point, 26 runs (spin-polarised): from 12 s (20 atoms, 72 k-points) to 2.0 min (40 atoms, 36 k-points) on 16 vCPUs, summing to 16 min.", "UppASD, classical Heisenberg Monte Carlo temperature scan with the model's ground state and spin waves (4 spins and 28 couplings per cell, supercells of some thousands of spins): 14 s on 16 vCPUs (Intel Xeon).", "Together these used 4.3 vCPU-hours."]}}